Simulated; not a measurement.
{"formula": "ZnAlPSe", "space_group": "R3m", "property": "elastic stiffness", "method": {"name": "r²SCAN, from the stresses under strains of about 1% with the atoms relaxed, at 0 K", "program": "dft", "known_error": "In our tests of r²SCAN on semiconductors and insulators without moments, the bulk modulus was typically 6% from the measured one (167 crystals), and the shear modulus 4%, mostly too high (57)."}, "notes": ["The constants are the independent ones, in Voigt's notation, with x along a and y in the plane of a and b.", "The first three moduli are a polycrystal's, as Hill's means of Reuss's and Voigt's bounds, and they give the sound speeds and the Debye temperature. The hydrostatic bulk modulus is a single crystal's, in the limit of zero pressure. The minimum conductivity is Cahill's estimate of what vibrations alone would carry in the same solid fully disordered, at high temperature, and isn't the crystal's.", "An elastically stable crystal can still have unstable vibrations.", "The remaining notes are on the crystal's structure and ground state.", "The gap in r²SCAN is typically 20 to 30% too narrow, by our tests."], "structure": {"cell": {"a": 3.924, "c": 19.337}, "sites": [["Zn", "3a", 0, 0, 0], ["Al", "3a", 0, 0, 0.4908], ["P", "3a", 0, 0, 0.1207], ["Se", "3a", 0, 0, 0.617]], "relaxed_in": "r²SCAN", "starting_structure": "a calculated one, made by putting other elements into a structure from the Materials Project or the Crystallography Open Database and relaxing it with the learned potential PET-OMat"}, "values": {"bulk_modulus_GPa": 77.3, "shear_modulus_GPa": 40.9, "young_modulus_GPa": 104, "poisson_ratio": 0.27, "elastically_stable": true, "elastic_constants_GPa": {"C11": 140, "C12": 49.7, "C13": 41.1, "C33": 151, "C44": 35.7, "C14": -12.8}, "density_g_per_cm3": 3.91, "hydrostatic_bulk_modulus_GPa": 77.3, "bulk_modulus_bounds_GPa": [77.3, 77.3], "shear_modulus_bounds_GPa": [38.5, 43.3], "universal_anisotropy_index": 0.62, "bulk_over_shear_modulus": 1.89, "young_moduli_along_x_y_z_GPa": [110, 110, 134], "linear_compressibilities_along_x_y_z_per_TPa": [4.34, 4.34, 4.25], "longitudinal_sound_speed_km_per_s": 5.81, "transverse_sound_speed_km_per_s": 3.24, "mean_sound_speed_km_per_s": 3.6, "debye_temperature_K": 386, "minimum_lattice_thermal_conductivity_W_per_m_K": 0.88}, "ground_state": {"method": "r²SCAN", "program": "dft", "energy_above_hull_meV_per_atom": 9, "magnetic_order": "none"}, "run_times": {"this_property": ["r²SCAN relaxation in a fixed cell for the elastic constants, 4 runs (4 atoms, 242 k-points): from 10 s (3 steps) to 20 s (4 steps) on 4 vCPUs (AMD EPYC), summing to 60 s."]}}